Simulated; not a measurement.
{"formula": "Hf4AuC3", "space_group": "P6_3/mmc", "property": "Bader charges", "method": {"name": "r²SCAN, with Bader's analysis of the density", "program": "our DFT code", "known_error": "In our tests on over 100 crystals, our DFT code's and VASP's mean charges of an element differed by 0.01 e in the median, and by about 0.3 e at most, in perchlorates, where our DFT code's match a calculation with all the electrons."}, "notes": ["Sites are numbered by element in the order of the structure's list, and are given only where an element's atoms differ by 0.05 e or more.", "A Bader charge is not an oxidation state: in a salt it's usually smaller, and in an alloy it also counts how the atoms share the space.", "Our own script averages the atoms' charges, and gives any maximum of the density on a bond between two like atoms of a non-metal or metalloid to those atoms.", "Electrons between the atoms, as in an electride, count as an atom's unless the density has a maximum there.", "The values leave out spin–orbit coupling."], "structure": {"cell": {"a": 3.294, "c": 24.598}, "sites": [["Hf", "4e", 0, 0, 0.1595], ["Hf", "4f", "1/3", "2/3", 0.0528], ["Au", "2c", "1/3", "2/3", 0.25], ["C", "2a", 0, 0, 0], ["C", "4f", "1/3", "2/3", 0.6108]], "relaxed_in": "r²SCAN", "starting_structure": "a calculated one from the Open Quantum Materials Database"}, "values": {"mean_charges_e": {"Hf": 1.95, "Au": -1.38, "C": -2.13}, "charges_of_unlike_sites_e": {"Hf1": 1.88, "Hf2": 2.02}, "mean_basin_volumes_Å3": {"Hf": 12.0, "Au": 25.7, "C": 14.0}}, "ground_state": {"method": "r²SCAN", "program": "our DFT code", "energy_above_hull_meV_per_atom": 9, "magnetic_order": "none"}, "run_times": {"this_property": ["Our DFT code, r²SCAN single point with Bader charges (16 atoms, 450 k-points): 51 s on 4 vCPUs (AMD EPYC)."]}}